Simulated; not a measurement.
{"formula": "YZrPd4Al2", "space_group": "P-6m2", "property": "electric field gradients and quadrupole couplings", "method": {"name": "r²SCAN", "program": "our DFT code", "known_error": "In our tests on 74 crystals, 83 quadrupole couplings of various elements lay typically 10% from the measured ones, and within 25% four times in five, though small ones can be far off."}, "notes": ["The gradients are for atoms at rest. Vzz is the tensor's principal value of largest size. A coupling is the size of eQVzz/h, for the isotope's tabulated quadrupole moment Q (Stone, IAEA, INDC(NDS)-0833, 2021). A site's number counts its element's sites in the structure's order."], "caution": "Some of these results are doubtful; see the notes after them.", "values": {"sites": {"Y": {"Vzz_1e21_V_per_m2": -5.85, "asymmetry": 0.0}, "Zr": {"Vzz_1e21_V_per_m2": -7.02, "asymmetry": 0.0, "isotope": "91Zr", "quadrupole_coupling_size_MHz": 29.9, "highest_NQR_line_MHz": 8.96}, "Pd1": {"Vzz_1e21_V_per_m2": -4.09, "asymmetry": 0.0, "isotope": "105Pd", "quadrupole_coupling_size_MHz": 65.3, "highest_NQR_line_MHz": 19.6}, "Pd2": {"Vzz_1e21_V_per_m2": -0.5, "asymmetry": 0.0, "isotope": "105Pd", "quadrupole_coupling_size_MHz": 7.95, "highest_NQR_line_MHz": 2.38}, "Al": {"Vzz_1e21_V_per_m2": 3.43, "asymmetry": 0.0, "Vzz_axis": "along c", "isotope": "27Al", "quadrupole_coupling_size_MHz": 12.1, "highest_NQR_line_MHz": 3.64}}}, "structure": {"cell": {"a": 4.31, "c": 8.897}, "sites": [["Y", "1a", 0, 0, 0], ["Zr", "1d", "1/3", "2/3", 0.5], ["Pd", "2g", 0, 0, 0.342], ["Pd", "2h", "1/3", "2/3", 0.178], ["Al", "2i", "2/3", "1/3", 0.2619]], "relaxed_in": "r²SCAN", "starting_structure": "a calculated one from the Open Quantum Materials Database"}, "ground_state": {"method": "r²SCAN", "program": "our DFT code", "energy_above_hull_meV_per_atom": 9, "magnetic_order": "none"}, "notes_on_the_results": {"notes": ["By Löwdin's projections, Al's p orbital along the axis of Vzz holds 0.69 electrons, and the two across it 0.85 each on average. These counts move charge from anions to cations, so they compare only between sites with like neighbours, and to about 0.03 electron. In our tests an imbalance of under 0.2 electron followed the gradient poorly.", "The gradient at Pd1 and Pd2 is what is left of large parts that cancel. In our repeats of gradients over 0.3 × 10²¹ V/m² that passed our other checks, our DFT code's and VASP's sizes differed by over a quarter at 3 of 36 sites of Pd and 12 of 55 of Pt.", "At Y, Zr, Pd1 and Pd2, a coarser mesh of k-points may change the gradient by up to a quarter, or by 0.04 × 10²¹ V/m² where it is small."]}, "run_times": {"this_property": ["Our DFT code, r²SCAN single point with electric field gradients (8 atoms, 3,249 k-points): 16 s on 16 vCPUs (AMD EPYC).", "Our DFT code, r²SCAN single point with electric field gradients (8 atoms, 1,575 k-points): 34 s on 4 vCPUs (AMD EPYC).", "Our DFT code, r²SCAN single point (8 atoms, 864 k-points): 29 s on 4 vCPUs (AMD EPYC).", "Together these used 8.5 vCPU-minutes."]}}